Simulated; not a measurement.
{"formula": "TaVMo14", "space_group": "Cmmm", "property": "Bader charges", "method": {"name": "r²SCAN, with Bader's analysis of the density", "program": "our DFT code", "known_error": "In our tests on over 100 crystals, our DFT code's and VASP's mean charges of an element differed by 0.01 e in the median, and by about 0.3 e at most, in perchlorates, where our DFT code's match a calculation with all the electrons."}, "notes": ["Sites are numbered by element in the order of the structure's list, and are given only where an element's atoms differ by 0.05 e or more.", "A Bader charge is not an oxidation state: in a salt it's usually smaller, and in an alloy it also counts how the atoms share the space.", "Our own script averages the atoms' charges, and gives any maximum of the density on a bond between two like atoms of a non-metal or metalloid to those atoms.", "Electrons between the atoms, as in an electride, count as an atom's unless the density has a maximum there.", "The values leave out spin–orbit coupling."], "values": {"mean_charges_e": {"Ta": 0.58, "V": 0.77, "Mo": -0.1}, "charges_of_unlike_sites_e": {"Mo1": 0.01, "Mo2": 0.0, "Mo3": -0.28, "Mo4": -0.01, "Mo5": -0.04, "Mo6": -0.15}, "mean_basin_volumes_Å3": {"Ta": 14.9, "V": 11.0, "Mo": 16.0}}, "structure": {"cell": {"a": 6.295, "b": 8.911, "c": 8.906}, "sites": [["Ta", "2a", 0, 0, 0], ["V", "2b", 0.5, 0, 0], ["Mo", "2c", 0.5, 0, 0.5], ["Mo", "2d", 0, 0, 0.5], ["Mo", "4e", 0.25, 0.25, 0], ["Mo", "4f", 0.25, 0.25, 0.5], ["Mo", "8n", 0, 0.2506, 0.2492], ["Mo", "8o", 0.2525, 0, 0.2512]], "relaxed_in": "r²SCAN", "starting_structure": "a calculated one from the Alexandria database"}, "ground_state": {"method": "r²SCAN", "program": "our DFT code", "energy_above_hull_meV_per_atom": 7, "magnetic_order": "none"}, "run_times": {"this_property": ["Our DFT code, r²SCAN single point with Bader charges (16 atoms, 864 k-points): 36 s on 16 vCPUs (AMD EPYC)."]}}